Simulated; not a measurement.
{"formula": "Fe2Co5", "space_group": "P-1", "property": "orbital make-up of the electronic states", "method": {"name": "r²SCAN, with Löwdin's projections of the states", "program": "our DFT code", "known_error": "In our tests on 61 crystals, our DFT code and VASP agreed within 0.05 eV on a centre and 1 point on a share nine times in ten, but another choice of orbitals often changes a share by 10 to 60% of itself, and typically moves a centre by 0.1 eV, or by 0.3 for an early metal's d and 0.7 for a metal's p."}, "notes": ["Our DFT code projects the states on free atoms' orbitals, made orthogonal by Löwdin's method, and our own script averages over energy, so counts and shares are approximate.", "A shell's centre is the mean energy of the middle 80% of its filled states, over all its element's atoms, and its marks are the means around their 10% and 90% points. Its count includes its share of the bonds, so a formally empty shell has one too.", "Energies are from the Fermi level, and states are counted down to −12 eV. A shell may have gaps between its marks, so its centre is a mean and needn't be a level. Weight in a distant band can pull a mark far out, and the centre too.", "Densities of states are of both spins, and are converged to about 5%, except beside narrow peaks and in dips. Those at the Fermi level are averaged over about 0.1 eV, so beside a steep edge they take in its tail.", "The rest of the states lies in shells that aren't named, such as most elements' outer s, or in no orbital, as between the atoms. Most metals' empty p shells aren't projected on, so their neighbours' counts and shares take in part of that weight.", "The remaining notes are on the crystal's structure and ground state.", "r²SCAN puts the magnetic metals Cr, Fe and Co too low in energy beside many of their compounds, so one that has been made can seem unstable, most of all where that element is among its competing phases.", "r²SCAN can give a metal moments that are too large, or that the real one lacks, and can choose the wrong order."], "structure": {"cell": {"a": 2.444, "b": 6.14, "c": 6.139, "alpha": 118.18, "beta": 97.56, "gamma": 97.8}, "sites": [["Fe", "2i", 0.4226, 0.7171, 0.5715], ["Co", "1a", 0, 0, 0], ["Co", "2i", 0.1415, 0.573, 0.8568], ["Co", "2i", 0.291, 0.1447, 0.7157]], "relaxed_in": "r²SCAN", "starting_structure": "a calculated one from the Alexandria database"}, "values": {"filled_shells": {"Fe 3d": {"electrons_per_atom": 6.7, "centre_eV": -3.08, "lower_mark_eV": -5.3, "upper_mark_eV": -1.3}, "Co 3d": {"electrons_per_atom": 7.7, "centre_eV": -3.21, "lower_mark_eV": -5.2, "upper_mark_eV": -1.4}}, "states_at_the_fermi_level_per_eV_per_atom": 0.77, "mean_states_per_eV_per_atom_in_ranges_from_the_fermi_level": {"−1.5 to 0 eV": 0.55, "−0.3 to 0 eV": 0.71, "0 to 0.3 eV": 0.85, "0 to 1.5 eV": 1.13}, "shares_at_the_fermi_level_percent": {"Co 3d": 70, "Fe 3d": 17, "the rest": 13}, "states_at_the_fermi_level_per_eV_per_atom_of_its_element": {"Fe 3d": 0.46, "Co 3d": 0.76}}, "ground_state": {"method": "r²SCAN", "program": "our DFT code", "energy_above_hull_meV_per_atom": 48, "magnetic_order": "ferromagnetic"}, "notes_on_the_results": {"notes": ["Within 1.5 eV of the Fermi level the density of states, per eV and atom and averaged over about 0.1 eV, is highest (1.40) at +1.15 eV. Within 1.5 eV of the Fermi level it is lowest (0.34) at −0.60 eV.", "The remaining notes are on the crystal's structure and ground state.", "Another structure of this formula, one from Alexandria in space group C2/m, lies 37 meV per atom below the crystal."]}, "run_times": {"this_property": ["Our DFT code, r²SCAN single point with density of states (7 atoms, 735 k-points, 4,732-point k-mesh for the density of states, spin-polarised): 2.8 min on 16 vCPUs (AMD EPYC)."]}}